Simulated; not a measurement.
{"formula": "CrMn2Fe", "space_group": "P4/mmm", "property": "Bader charges", "method": {"name": "r²SCAN, with Bader's analysis of the density", "program": "our DFT code", "known_error": "In our tests on over 100 crystals, our DFT code's and VASP's mean charges of an element differed by 0.01 e in the median, and by about 0.3 e at most, in perchlorates, where our DFT code's match a calculation with all the electrons."}, "notes": ["A Bader charge is not an oxidation state: in a salt it's usually smaller, and in an alloy it also counts how the atoms share the space.", "Our own script averages the atoms' charges, and gives any maximum of the density on a bond between two like atoms of a non-metal or metalloid to those atoms.", "Electrons between the atoms, as in an electride, count as an atom's unless the density has a maximum there.", "The remaining notes are on the crystal's structure and ground state.", "r²SCAN puts the magnetic metals Cr, Fe and Co too low in energy beside many of their compounds, so one that has been made can seem unstable, most of all where that element is among its competing phases.", "r²SCAN can give a metal moments that are too large, or that the real one lacks, and can choose the wrong order.", "r²SCAN's large moments on Mn made several metals' volumes over 5% too large in our tests."], "values": {"mean_charges_e": {"Cr": 0.23, "Mn": 0.11, "Fe": -0.45}, "mean_basin_volumes_Å3": {"Cr": 12.2, "Mn": 12.2, "Fe": 13.3}}, "structure": {"cell": {"a": 4.098, "c": 2.966}, "sites": [["Cr", "1a", 0, 0, 0], ["Mn", "2e", 0, 0.5, 0.5], ["Fe", "1c", 0.5, 0.5, 0]], "relaxed_in": "r²SCAN", "starting_structure": "a calculated one from the Alexandria database"}, "ground_state": {"method": "r²SCAN", "program": "our DFT code", "energy_above_hull_meV_per_atom": 52, "magnetic_order": "ferrimagnetic"}, "run_times": {"this_property": ["Our DFT code, r²SCAN single point with Bader charges (4 atoms, 4,312 k-points, spin-polarised): 2.0 min on 4 vCPUs (AMD EPYC)."]}}